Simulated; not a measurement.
{"formula": "Cu4AuBi", "space_group": "F-43m", "property": "band gap", "method": {"name": "HSE06, without phonons or spin–orbit coupling, but for the values that name the coupling", "program": "dft", "known_error": "In our tests HSE06 closed several narrow gaps, of up to 0.3 eV, and an optical one of 0.75 eV. A zero can also be false where the real crystal has a lower symmetry."}, "values": {"band_gap_eV": 0.0, "band_gap_with_spin_orbit_eV": 0.0}, "structure": {"cell": {"a": 7.114}, "sites": [["Cu", "16e", 0.6258, 0.6258, 0.6258], ["Au", "4a", 0, 0, 0], ["Bi", "4c", 0.25, 0.25, 0.25]], "relaxed_in": "r²SCAN", "starting_structure": "a calculated one from the Alexandria database"}, "ground_state": {"method": "r²SCAN", "program": "dft", "energy_above_hull_meV_per_atom": 151, "band_gap_eV": 0.0, "band_gap_with_spin_orbit_eV": 0.0, "magnetic_order": "none"}, "notes_on_the_results": {"notes": ["When HSE06 is made self-consistent with spin–orbit coupling, there is still no gap."]}, "run_times": {"this_property": ["HSE06 single point with band energies (6 atoms, 6×6×6 k-mesh, bands at 4 k-points): 27 s on 16 vCPUs (AMD EPYC).", "r²SCAN+SOC single point with band energies (6 atoms, 7×7×7 k-mesh, with a search for the band edges over many further k-points): 8 s on 16 vCPUs (AMD EPYC).", "HSE06+SOC single point with band energies (6 atoms, 6×6×6 k-mesh, bands at 4 k-points): 2.5 min on 16 vCPUs (AMD EPYC).", "Together these used 50 vCPU-minutes."]}}